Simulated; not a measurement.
{"series": "H2O* → OH* + H* on Rh(111)", "what_changes": "the layer that covers the face", "about": "These values are gathered from the members' own records, and the series may have further members that aren't given here. A pair of members is compared in the methods that have both. The methods disagree on it if two put it in opposite orders, each by more than any stated margin, and it's otherwise too close to tell if one is within that margin. Signs are counted likewise. A percentage is null where the mean size is within the margin. Agreement between methods doesn't show that they're right.", "quantities": [{"quantity": "the top above the free molecule, in eV", "methods_and_checks": ["Plane-wave PAW DFT. rev-vdW-DF2 made the structures and vibrations, from starts that learned potentials proposed, and r²SCAN+rVV10, optB88-vdW and RPBE are single points on those structures. optB88-vdW is close kin to rev-vdW-DF2, so their agreement shows little. RPBE has no dispersion, so it binds large fragments too weakly, to the slab and to each other. A star marks what is adsorbed. Energies are electronic, with no zero-point energy unless they say so. PET-MAD ran with D3 dispersion. A covered cell keeps its whole layer, and no barrier to getting through that is counted. Against 15 barriers of small molecules on Ru, Rh, Ir and NiAl, derived from measurements (three are those of functionals that match molecular beams, one of them RPBE), the mean absolute error was 0.41 eV (46% of the mean size) in rev-vdW-DF2, 0.50 (55%) in r²SCAN+rVV10, 0.35 (39%) in optB88-vdW and 0.16 (18%) in RPBE. On average rev-vdW-DF2 put the 7 from the gas 0.56 eV (77%) too low, the 5 splittings on the surface 0.29 eV (31%) too low and the 3 recombinations 0.28 eV (22%) too high. In rev-vdW-DF2, 29 differences between them of over 0.2 eV (0.87 on average) were 58% off, and 86% had the right sign. So rev-vdW-DF2 missed our pass mark (0.2 eV and 25%, with differences under 50% off and 85% right in sign). RPBE met it. Trends between faces are barely tested. No measured case had a halogen, a precursor or a large ligand, or was on Mo or a silicide. That check is of clean faces. Among spectators only two values were checked, water's binding among O on Ru and CO's barrier to burning among O on Rh (with 0.44 of a layer, against the measured 0.5), and the mean absolute error was 0.18 eV (20% of the mean size) in rev-vdW-DF2, 0.33 (37%) in r²SCAN+rVV10, 0.18 (21%) in optB88-vdW and 0.27 (30%) in RPBE. These are too few for a pass."], "members": [{"member": "none", "rev-vdW-DF2": 0.41, "r²SCAN+rVV10": 0.32, "optB88-vdW": 0.44, "RPBE": 0.93}, {"member": "hfac*, 2 in the cell, or 1.3 a nm² (hfac is hexafluoroacetylacetonate, C5HO2F6)", "note": "Its own record lists doubts.", "rev-vdW-DF2": 0.23, "r²SCAN+rVV10": 0.13, "optB88-vdW": 0.24, "RPBE": 0.93}, {"member": "(Cp)*, 3 in the cell, or 1.9 a nm² (Cp is cyclopentadienyl, C5H5)", "rev-vdW-DF2": 0.34, "r²SCAN+rVV10": 0.25, "optB88-vdW": 0.35, "RPBE": 0.91}, {"member": "(EtCp)*, 3 in the cell, or 1.9 a nm² (EtCp is ethylcyclopentadienyl, C7H9)", "rev-vdW-DF2": 0.3, "r²SCAN+rVV10": 0.2, "optB88-vdW": 0.29, "RPBE": 0.94}, {"member": "(MeCp)*, 3 in the cell, or 1.9 a nm² (MeCp is methylcyclopentadienyl, C6H7)", "rev-vdW-DF2": 0.33, "r²SCAN+rVV10": 0.24, "optB88-vdW": 0.34, "RPBE": 0.92}, {"member": "acac*, 3 in the cell, or 1.9 a nm² (acac is acetylacetonate, C5H7O2)", "note": "Its own record lists doubts.", "rev-vdW-DF2": 0.21, "r²SCAN+rVV10": 0.12, "optB88-vdW": 0.21, "RPBE": 0.9}, {"member": "Me-amd*, 4 in the cell, or 2.5 a nm² (Me-amd is N,N'-dimethylacetamidinate, C4H9N2)", "note": "Its own record lists doubts.", "rev-vdW-DF2": 0.28, "r²SCAN+rVV10": 0.16, "optB88-vdW": 0.29, "RPBE": 1.09}, {"member": "CH2CHCH2*, 3 in the cell, or 3.0 a nm²", "rev-vdW-DF2": 0.37, "r²SCAN+rVV10": 0.25, "optB88-vdW": 0.38, "RPBE": 1.14}, {"member": "PF3*, 3 in the cell, or 3.0 a nm²", "rev-vdW-DF2": 0.44, "r²SCAN+rVV10": 0.32, "optB88-vdW": 0.46, "RPBE": 1.06}, {"member": "Cl*, 7 in the cell, or 7.0 a nm²", "rev-vdW-DF2": 0.87, "r²SCAN+rVV10": 0.85, "optB88-vdW": 0.89, "RPBE": 1.55}, {"member": "O*, 8 in the cell, or 7.9 a nm²", "note": "Its own record lists doubts. ", "r²SCAN+rVV10": 1.59, "optB88-vdW": 1.64, "RPBE": 2.15}, {"member": "CO*, 10 in the cell, or 9.9 a nm²", "rev-vdW-DF2": 0.71, "r²SCAN+rVV10": 0.57, "optB88-vdW": 0.72}, {"member": "F*, 12 in the cell, or 11.9 a nm²", "rev-vdW-DF2": 1.02, "r²SCAN+rVV10": 0.96, "optB88-vdW": 1.07, "RPBE": 1.81}, {"member": "O*, 12 in the cell, or 11.9 a nm²", "rev-vdW-DF2": 0.87, "r²SCAN+rVV10": 0.7, "optB88-vdW": 0.87, "RPBE": 1.43}]}]}